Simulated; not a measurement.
{"reaction": "TaF4(OSiMe3) → TaF4 + OSiMe3", "what": "Loss of OSiMe3 from tetrafluoro(trimethylsiloxo)tantalum as a radical, in the gas", "ligands": {"OSiMe3": "trimethylsiloxo"}, "about": "Each species is calculated as one uncharged molecule in vacuum, in its lowest form found, whatever its form in a real solid, liquid or vapour. Molecules are chosen to fill series, and some have never been made.", "series": ["Loss of X from TaF4X as a radical, in the gas"], "method": {"program": "Our DFT code, in Gaussian basis sets, with all electrons and scalar relativity (X2C).", "structures": "Shapes, conformers and spins were searched with the learned potential OrbMol-v2. The lowest few of each spin were then relaxed in PBE0-D3(BJ), which also gave the harmonic vibrations. That used x2c-TZVPPall on C and H, and the energies' basis on other atoms.", "energies": "Single points on those structures, each with a search for lower electronic states, in x2c-TZVPPall (quadruple zeta from K on) with added diffuse functions, and with no counterpoise correction. Open shells are unrestricted, and so is a singlet where that lowers it. Each species has the spin that is lowest in ωB97M-V, which is the main method. ωB97M(2) is a double hybrid. Its second-order term can fail badly for a partly filled d shell, above all in the first row.", "CCSD(T)": "On restricted Hartree–Fock orbitals, in x2c-TZVPPall, plus MP2's change on going to x2c-QZVPPall with added diffuse functions. Hf to Hg instead have cc-pwCVTZ-PP and cc-pwCVQZ-PP, with core potentials. The valence is correlated, with any shells just under it, and the rest is frozen. It isn't extrapolated to a complete basis.", "ωB97M-V in PySCF": "A repeat in a second code, PySCF, on the same structures, in def2-TZVPPD, which has core potentials beyond Kr and otherwise no relativity.", "thermal_terms": "An ideal gas at 1 bar, of rigid rotors with PBE0-D3(BJ)'s unscaled harmonic vibrations. The entropy of modes under about 100 cm⁻¹ is damped by Grimme's formula. Only one conformer counts, so entropies and free energies of floppy molecules are rough. All the methods share these terms, and the spin–orbit shift.", "charges_and_bond_orders": "Intrinsic charges and spin populations come from our DFT code's own form of intrinsic atomic orbitals, and bond orders are Wiberg–Mayer indices in similar orbitals.", "spin_orbit_coupling": "Its shift is that of self-consistent two-component PBE0, in a triple-zeta basis with spin–orbit core potentials on heavy atoms. A light degenerate radical has its first-order lowering instead, and a free F, Cl or Br atom has its hydride's shift plus that lowering (an atom's from our DFT code's built-in PBE atom)."}, "check_against_measurements": "This reaction counts as unchecked, as the check had too few cases like it. On 30 measured transition metals' bond enthalpies (nearly all to F, Cl or methyl, and none of them to Zr or Hf), ωB97M-V is off by a mean of 18 kJ/mol (4.8%), and passes the marks that were set beforehand.", "check_of_the_search": "Of 139 random reactions that were searched again, with 2.5 times the effort and other random starts, 0 of 263 species and 2 of 32 saddles came out over 4 kJ/mol lower. The largest fall in a barrier was 41 kJ/mol (13%). The reaction enthalpies moved by a mean of 0.1 kJ/mol (0.04%). That leaves out 1 whose repeat hadn't ended.", "products_less_reactants": {"enthalpy_at_298_K_kJ_per_mol": {"ωB97M-V": 517.7, "PBE0-D3(BJ)": 508.7, "r²SCAN-D4": 509.6, "ωB97M(2)": 530.6, "CCSD(T)": 537.8, "ωB97M-V in PySCF": 517.6}, "agreement": "The 6 values agree on its sign. They span 29 kJ/mol, or 6% of ωB97M-V's.", "its_parts_kJ_per_mol": {"ωB97M-V electronic energy": 528.0, "spin–orbit shift": -1.9, "PBE0-D3(BJ) zero-point energy": -9.1, "heating to 298 K": 0.7}, "PBE0-D3(BJ)_entropy_at_298_K_J_per_mol_K": 170, "ωB97M-V_Gibbs_energy_at_1_bar_kJ_per_mol": {"298 K": 467, "500 K": 430, "700 K": 392}, "D3(BJ)_dispersion's_part_of_PBE0's_value_kJ_per_mol": 12.0}, "the_broken_bond_in_PBE0-D3(BJ)": {"ligand": "OSiMe3", "distances_Å": {"Ta–O": 1.824}, "bond_order": 1.16, "relaxed_force_constant_N_per_m": 520, "ligand's_intrinsic_charge_e": -0.22, "ligand's_Bader_charge_e": -0.49, "electronic_energy_to_part_the_unrelaxed_fragments_kJ_per_mol": 589, "their_relaxation_afterwards_kJ_per_mol": {"the rest": -66, "the ligand": -5}}, "ceilings_on_the_rate": {"method": "A rough ceiling, as no path was searched: the equilibrium constant, times the rate at which the two products would rejoin if every collision of hard spheres 5 Å across did so, and at most kT/h. A barrier to rejoining, a change of spin or the need to line up makes the real rate lower, perhaps by powers of ten. It's the forward rate alone, in the high-pressure limit, so a small molecule at a reactor's pressure can be far slower, and a surface far faster. The rates aren't checked against measurements, and an error of 10 kJ/mol changes one 8-fold at 300 °C. The methods share their entropies, whose error can be tenfold too, and isn't in the spread.", "200 °C": {"log10_of_the_rate_per_s": {"ωB97M-V": -38.3, "PBE0-D3(BJ)": -37.3, "r²SCAN-D4": -37.4, "ωB97M(2)": -39.7, "CCSD(T)": -40.5}, "spread_across_methods_in_powers_of_ten": 3.2, "in_ωB97M-V": {"set_by": "the products' parting", "ΔH_kJ_per_mol": 516, "log10_of_the_prefactor_of_exp(−ΔH/RT)_per_s": 18.7}}, "300 °C": {"log10_of_the_rate_per_s": {"ωB97M-V": -28.3, "PBE0-D3(BJ)": -27.4, "r²SCAN-D4": -27.5, "ωB97M(2)": -29.4, "CCSD(T)": -30.1}, "spread_across_methods_in_powers_of_ten": 2.7, "in_ωB97M-V": {"set_by": "the products' parting", "ΔH_kJ_per_mol": 515, "log10_of_the_prefactor_of_exp(−ΔH/RT)_per_s": 18.6}}, "400 °C": {"log10_of_the_rate_per_s": {"ωB97M-V": -21.2, "PBE0-D3(BJ)": -20.5, "r²SCAN-D4": -20.6, "ωB97M(2)": -22.2, "CCSD(T)": -22.8}, "spread_across_methods_in_powers_of_ten": 2.3, "in_ωB97M-V": {"set_by": "the products' parting", "ΔH_kJ_per_mol": 513, "log10_of_the_prefactor_of_exp(−ΔH/RT)_per_s": 18.6}}}, "species": [{"species": "TaF4(OSiMe3)", "name": "tetrafluoro(trimethylsiloxo)tantalum", "formula": "C3H9F4OSiTa", "spin": "singlet", "starts_relaxed": {"by the learned potential": 32, "by DFT, until clearly higher": 3}, "in_PBE0-D3(BJ)": {"bonds_to_the_centre": [{"ligand": "F", "count": 2, "distances_Å": {"Ta–F": 1.863}, "bond_order": 0.81, "relaxed_force_constant_N_per_m": 421, "ligand's_intrinsic_charge_e": -0.47}, {"ligand": "F", "count": 2, "distances_Å": {"Ta–F": 1.881}, "bond_order": 0.77, "relaxed_force_constant_N_per_m": 419, "ligand's_intrinsic_charge_e": -0.49}, {"ligand": "OSiMe3", "count": 1, "distances_Å": {"Ta–O": 1.824}, "bond_order": 1.16, "relaxed_force_constant_N_per_m": 520, "ligand's_intrinsic_charge_e": -0.22}], "angles_degrees": {"F–Ta–F": [86, 87, 134, 164], "F–Ta–O": [98, 99, 113]}, "centre's_charge_e": {"intrinsic": 2.17, "Bader": 3.2}, "dipole_moment_D": 4.69, "highest_filled_level_eV": -9.08, "orbital_gap_eV": 7.6, "zero_point_energy_kJ_per_mol": 326.2, "entropy_at_298_K_J_per_mol_K": 538, "strongest_harmonic_infrared_bands_[cm⁻¹,km/mol]": [[644, 235], [678, 181], [702, 189], [869, 383], [1008, 699]], "atoms_Å": "Ta 0.000 0.000 0.000; F -1.018 -0.166 1.552; F 1.583 -0.784 -0.591; F -0.883 -1.539 -0.626; F 1.088 1.190 0.980; C -1.266 3.920 -0.552; Si -0.984 2.703 -1.926; C -2.488 2.452 -2.983; C 0.531 3.098 -2.924; O -0.681 1.214 -1.178; H -1.437 4.922 -0.951; H -2.136 3.643 0.047; H -0.398 3.963 0.110; H -3.347 2.151 -2.380; H -2.315 1.682 -3.737; H -2.749 3.378 -3.501; H 0.413 4.053 -3.441; H 1.413 3.169 -2.284; H 0.717 2.330 -3.678"}}, {"species": "TaF4", "name": "tantalum tetrafluoride", "formula": "F4Ta", "spin": "doublet", "⟨S²⟩_in_ωB97M-V": 0.751, "starts_relaxed": {"by the learned potential": 16, "by DFT, until clearly higher": 5}, "in_PBE0-D3(BJ)": {"bonds_to_the_centre": [{"ligand": "F", "count": 4, "distances_Å": {"Ta–F": 1.857}, "bond_order": 0.85, "relaxed_force_constant_N_per_m": 473, "ligand's_intrinsic_charge_e": -0.47}], "angles_degrees": {"F–Ta–F": [97, 140]}, "centre's_charge_e": {"intrinsic": 1.87, "Bader": 2.7}, "centre's_intrinsic_spin_population": 0.96, "dipole_moment_D": 0.0, "highest_filled_level_eV": -6.6, "orbital_gap_eV": 3.92, "zero_point_energy_kJ_per_mol": 21.7, "entropy_at_298_K_J_per_mol_K": 340, "strongest_harmonic_infrared_bands_[cm⁻¹,km/mol]": [[161, 44], [672, 56], [682, 401]], "atoms_Å": "Ta 0.000 0.000 0.000; F 0.083 1.720 -0.693; F -1.391 0.309 1.191; F 1.829 -0.321 0.011; F -0.521 -1.708 -0.510"}}, {"species": "OSiMe3", "name": "trimethylsiloxyl radical", "formula": "C3H9OSi", "smiles": "C[Si](C)(C)[O]", "spin": "doublet", "⟨S²⟩_in_ωB97M-V": 0.754}], "run_times": ["search over shapes, conformers and spins, with the learned potential OrbMol-v2, 3 runs (5 to 19 atoms): 16 to 175 s each on 4 vCPUs (AMD EPYC, Intel Xeon).", "PBE0-D3(BJ) relaxations and vibrations, in our DFT code (19 atoms): 818 s on 8 vCPUs (AMD EPYC).", "single points in four functionals, with PBE0's charges and bond orders, in our DFT code (19 atoms): 213 s on 8 vCPUs (AMD EPYC).", "PBE0-D3(BJ) relaxations and vibrations, in our DFT code, 2 runs (5 to 14 atoms): 65 to 732 s each on 4 vCPUs (AMD EPYC).", "single points in four functionals, with PBE0's charges and bond orders, in our DFT code, 2 runs (5 to 14 atoms): 60 to 90 s each on 4 vCPUs (AMD EPYC).", "PBE0 single points without and with spin–orbit coupling, in our DFT code (19 atoms): 18 s on 8 vCPUs (AMD EPYC).", "CCSD(T) in a triple-zeta basis, and MP2 in a quadruple-zeta one, in our DFT code (19 atoms): 34 s on one H200.", "PBE0 single points without and with spin–orbit coupling, in our DFT code, 2 runs (5 to 14 atoms): 18 to 49 s each on 4 vCPUs (AMD EPYC).", "CCSD(T) in a triple-zeta basis, and MP2 in a quadruple-zeta one, in our DFT code (5 atoms): 168 s on 8 vCPUs (AMD EPYC).", "CCSD(T) in a triple-zeta basis, and MP2 in a quadruple-zeta one, in our DFT code (14 atoms): 172 s on 16 vCPUs (AMD EPYC).", "PBE0-D3(BJ) single points of the two unrelaxed fragments, in our DFT code (14 atoms): 30 s on 8 vCPUs (AMD EPYC)."]}